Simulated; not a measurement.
{"formula": "Ti2Ni2RhPtAl2", "space_group": "P-4m2", "property": "electric field gradients and quadrupole couplings", "method": {"name": "r²SCAN", "program": "dft", "known_error": "In our tests on 74 crystals, none a known magnet or with a U, 83 quadrupole couplings lay typically 10% from the measured ones, but small ones can be far off, and in four salts with nearly degenerate d orbitals Fe's Mössbauer splittings were mostly 1.6 to 3 times too large."}, "notes": ["Spin–orbit coupling is left out, which can move the gradients at and beside Pt. In our tests it moved some heavy elements' by next to nothing, and Bi's in Bi₂Se₃ by over half.", "The gradients are those of the magnetic state, whose order, uneven filling of the orbitals or slight distortion can give a site a gradient or an asymmetry that the structure's symmetry forbids."], "caution": "Some of these results are doubtful; see the notes after them.", "structure": {"cell": {"a": 4.196, "c": 6.209}, "sites": [["Ti", "2g", 0, 0.5, 0.2442], ["Ni", "1a", 0, 0, 0], ["Ni", "1c", 0.5, 0.5, 0.5], ["Rh", "1b", 0.5, 0.5, 0], ["Pt", "1d", 0, 0, 0.5], ["Al", "2g", 0, 0.5, 0.7529]], "relaxed_in": "r²SCAN", "starting_structure": "a calculated one from the Open Quantum Materials Database"}, "values": {"sites": null}, "ground_state": {"method": "r²SCAN", "program": "dft", "energy_above_hull_meV_per_atom": 30, "magnetic_order": "antiferromagnetic"}, "notes_on_the_results": {"notes": ["The gradients are for atoms at rest. Vzz is the tensor's principal value of largest size, in 10²¹ V/m², and η its asymmetry. A site's number counts its element's sites in the structure's order. None is given as a value, since a gradient at Pt didn't settle.", "The gradient at Pt didn't settle, since its Vzz of about −1.18 changes by 0.54 on a coarser mesh of k-points.", "Vzz at other sites: Ti −0.42 to +0.45, Ni1 −2.68, Ni2 −3.14, Rh −0.72 (with η = 0.89, so of unsure sign), Al −0.43 to +0.25.", "At another element's site that isn't called unsure, a coarser mesh of k-points may change the gradient by up to a quarter, or by 0.04 × 10²¹ V/m² where it is small.", "The remaining notes are on the crystal's structure and ground state.", "Only some starts reach its moments, and DFT often gives such a metal moments that the real one lacks, so this one's may not be real.", "In its magnetic order, a distortion shifts atoms by up to 0.01 Å, which is averaged out in the structure that is given."]}, "run_times": {"this_property": ["r²SCAN single point with electric field gradients, 2 runs (16 atoms, spin-polarised, 800 eV cutoff): 2.4 min (400 k-points) and 5.1 min (800 k-points) on 16 vCPUs (AMD EPYC)."]}}